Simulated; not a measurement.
{"formula": "YTiAs", "space_group": "P4/nmm", "property": "plasma frequency and Fermi velocity", "method": {"name": "r²SCAN", "program": "The DFT code and BoltzTraP2 26.3.1", "known_error": "In our tests on 28 metals, its plasma frequencies missed the measured ones by 13% in the median and were mostly too high, most of all in the magnets Fe and FeSn, at 1.7 and 2.6 times the measured."}, "notes": ["BoltzTraP2 interpolated the bands from 168 irreducible k-points. The sums over the Fermi surface are at 300 K, without spin–orbit coupling. The plasma frequency is Drude's, unscreened. All electrons are taken to have one mean free path λ, which isn't calculated. Correlations that make electrons heavier are left out.", "These are the figures of the magnetic order that is given, and can change much with that order."], "caution": "The crystal's structure or ground state is in some doubt; see the notes after the results.", "values": {"plasma_frequency_eV": 3.32, "rms_fermi_velocity_1e5_m_per_s": 4.01, "resistivity_times_mean_free_path_1e-16_ohm_m2": 18.6, "lowest_plasma_frequency_eV": 2.08, "highest_plasma_frequency_eV": 3.8, "resistivity_times_mean_free_path_along_best_axis_1e-16_ohm_m2": 14.3, "resistivity_times_mean_free_path_along_worst_axis_1e-16_ohm_m2": 48.4, "spin_polarisation_of_current_percent": 27}, "structure": {"origin_choice": 2, "cell": {"a": 3.956, "c": 7.737}, "sites": [["Y", "2c", 0.25, 0.25, 0.3533], ["Ti", "2a", 0.75, 0.25, 0], ["As", "2c", 0.25, 0.25, 0.7607]], "relaxed_in": "r²SCAN", "starting_structure": "a calculated one from the Alexandria database"}, "ground_state": {"method": "r²SCAN", "program": "dft", "energy_above_hull_meV_per_atom": 75, "magnetic_order": "ferromagnetic", "kind_of_order_is_decided_in_this_method": false}, "notes_on_the_results": {"notes": ["The plasma frequency is 3.80 eV in the ab plane and 2.08 along c, with a root mean square of 3.32.", "The resistivity times λ is 14.3 × 10⁻¹⁶ Ω m² in the ab plane and 48.4 along c, with a harmonic mean of 18.6.", "The mean plasma frequency is 2.65 eV for the majority spin and 2.01 eV for the minority spin, which add in squares. In these sums the two spins have 0.24 and 0.29 states per eV and atom, with root-mean-square velocities of 4.71 and 3.30 × 10⁵ m/s. With one relaxation time, the current's spin polarisation is 27%, in favour of the majority spin.", "The remaining notes are on the crystal's structure and ground state.", "The magnetic order is undecided, since the lowest states are too close to rank with confidence. DFT often gives a metal weak moments that the real one lacks, so this one's may not be real."]}, "run_times": {"this_property": ["r²SCAN single point with band energies, 3 runs (6 atoms, 1,024 k-points, spin-polarised): from 15 s (bands at 72 k-points) to 19 s (bands at 320 k-points) on 16 vCPUs (AMD EPYC), summing to 49 s.", "BoltzTraP2, band interpolation and Boltzmann transport, 2 runs (6 atoms, 8 bands): 5 s (72 irreducible k-points) and 5 s (168 irreducible k-points) on 4 vCPUs (AMD EPYC).", "Together these used 14 vCPU-minutes."]}}